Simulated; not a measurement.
{"formula": "C6H8MnN2O4S", "space_group": "Cmcm", "property": "magnetocrystalline anisotropy and orbital moments", "method": {"name": "r²SCAN with spin–orbit coupling, in the projected form, by second variation", "program": "dft", "known_error": "On insulators with first-row d³ or high-spin d⁵ ions in our tests, it missed the measured anisotropy by up to 0.35 meV per magnetic atom. On eight of those in the DFT code, second variation missed by up to 0.13 meV, which was half of that crystal's measured value, and gave the wrong sign for one with a tiny anisotropy. r²SCAN has no unique form for spins that can tilt. On 60 random magnets with small cells, in the DFT code but with older PAW data and coarser k-meshes, the spin–orbit part in its multicollinear form, which we trust less, differed from the projected form's by a median of 21%, and had the other sign for 6. In the projected form, second variation came within 10% of self-consistent runs for 56 of the 58 of those that had both."}, "notes": ["These values belong to the calculated collinear order, which may well not be the real one, and another order would have others.", "In the calculated order, spins are opposed in half of the Mn–Mn pairs at 4.91 Å and in all at 6.57 Å. The real crystal's pattern can be another.", "The anisotropy is for 0 K, and includes the dipolar energy. We haven't tested the orbital moments against measurements.", "The remaining notes are on the crystal's structure and ground state.", "Without a U, the gap in r²SCAN+rVV10 of a compound with moments on an open d shell can be several times too narrow.", "r²SCAN+rVV10 can choose the wrong magnetic order, or give one to a crystal that really has none."], "structure": {"cell": {"a": 6.567, "b": 7.29, "c": 16.529}, "sites": [["N", "8f", 0, 0.2129, 0.1422], ["H", "16h", 0.1259, 0.2936, 0.1472], ["H", "16h", 0.1746, 0.4015, 0.5618], ["Mn", "4c", 0, 0.0282, 0.25], ["C", "8f", 0, 0.109, 0.0692], ["C", "16h", 0.1834, 0.054, 0.0346], ["O", "8f", 0, 0.242, 0.6779], ["O", "8g", 0.1804, 0.5143, 0.25], ["S", "4c", 0, 0.637, 0.25]], "relaxed_in": "r²SCAN+rVV10", "starting_structure": "a measured one from the Crystallography Open Database"}, "values": {"anisotropy_constant_MJ_per_m3": 0.04, "anisotropy_energy_meV_per_magnetic_atom": 0.049, "easy_axis": "[1 0.56 0]", "hard_axis": "[−0.69 1 0]", "direction_is_clear_of_the_known_error": false, "orbital_moments_μB": {"spins along [1 0.56 0]": {"Mn": 0.002}, "spins along c": {"Mn": 0.002}}}, "ground_state": {"method": "r²SCAN+rVV10", "program": "dft", "energy_above_hull_meV_per_atom": 147, "magnetic_order": "antiferromagnetic"}, "notes_on_the_results": {"notes": ["Spin–orbit coupling is added to the collinear state by second variation. In r²SCAN the spin moments within atomic spheres are Mn ±4.16 μB. Without spin–orbit coupling, and on a rough k-mesh, the gap is about 3.1 eV.", "The easiest direction comes out as [1 0.56 0]. Spins along c cost 0.049 meV per magnetic atom more, and along [−0.69 1 0], the hardest, 0.064. The barrier between the first two is K = 0.0397 MJ/m³. K is less than semilocal functionals usually miss by in an insulator, so which direction is easier isn't settled. The order has less symmetry than the crystal, and this is for the domain whose spins are reversed by the shortest step along [1 −1 0] and kept by that along [110].", "In meV per magnetic atom, the energy along c less that along [1 0.56 0] is made of +0.0226 from spin–orbit coupling in second variation and +0.0264 from the dipolar fields between the atoms (without a sample's shape). Half the change in each element's spin–orbit energy is N +0.0008, H +0.0000, Mn +0.0272, C +0.0000, O −0.0065, S +0.0014. That splits what two elements cause together equally between them, and would add up to the first part if second order were exact.", "Orbital moments are means over a site's atoms, projected on orthogonalised (Löwdin) atomic orbitals, in second variation, and positive where parallel to the atom's spin.", "The dipolar part is summed over the spin density of the run without spin–orbit coupling. It leaves out each atom's field on itself, taking an atom to be all the points that lie nearest to it. With touching spheres as the atoms, it would be +0.0180 meV per magnetic atom, in place of +0.0264.", "In its projected form, r²SCAN sees the spin density only along the direction that is being tested, so a tilt of the spins away from that direction has no exchange field.", "The finest k-mesh has 96 points, with a smearing of 0.05 eV. The directions are compared by their free energies at that smearing. The PAW data and the cutoff, of 594 eV, are the defaults of the DFT code."]}, "run_times": {"this_property": ["r²SCAN single point (88 atoms, 12 k-points, spin-polarised): 13 s on 16 vCPUs (Intel Xeon).", "NumPy and SciPy, dipolar sum over the spin density: 29 s on 16 vCPUs (Intel Xeon).", "r²SCAN single point with force-theorem magnetic anisotropy, continued from the converged state, 2 runs (88 atoms, 12 k-points, spin-polarised): 52 s and 2.5 min (96-point k-mesh for the non-self-consistent bands) on 16 vCPUs (Intel Xeon).", "Together these used 66 vCPU-minutes."]}}